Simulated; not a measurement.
{"formula": "As2OS2", "space_group": "P1", "property": "one free layer's structure and bands, and the energy to peel it off the crystal", "method": {"name": "r²SCAN+rVV10, with HSE06 for the gap that is marked so", "program": "dft", "known_error": "In our tests its exfoliation energies lay within the wide scatter of measurements for three crystals and 35% under the one measurement for a fourth, the gaps of 11 monolayers were on average a fifth narrower than tunnelling spectra give on a substrate (which itself narrows them), and the ionisation energies of three dichalcogenides were within 0.15 eV of the usual values on a substrate, so that with the narrow gaps their affinities came out 0.4 to 0.6 eV too large, while wide-gap BN's ionisation energy was 1.5 eV too small. Those tests were all without HSE06."}, "notes": ["The layer's values leave out spin–orbit coupling.", "The layer was relaxed with about 14 Å of vacuum between its images, keeping its symmetry, and wasn't tested for distortions or unstable vibrations. Its cell is converged to about 0.3% by its stress, with any steps made between relaxations in fixed cells.", "The space group and the ground state are the bulk crystal's, as are the sizes of the errors in the later notes, though their warnings about the method hold for the layer too.", "The remaining notes are on the crystal's structure and ground state.", "The gap in r²SCAN+rVV10 is typically 20 to 30% too narrow, by our tests."], "caution": "Some of these results are doubtful; see the notes after them.", "structure": {"free_layer": {"layer_group_in_its_standard_setting": "p1", "cell": {"a": 4.395, "b": 9.414, "gamma": 91.24}, "columns": ["element", "x", "y", "height_Å"], "atoms": [["As", 0.9779, 0.9763, -1.227], ["As", 0.0727, 0.4514, -0.455], ["As", 0.5857, 0.6743, 0.387], ["As", 0.7706, 0.1567, 1.347], ["O", 0.6843, 0.5027, -0.291], ["O", 0.1918, 0.6246, 0.182], ["S", 0.6225, 0.7982, -1.575], ["S", 0.6646, 0.1697, -0.862], ["S", 0.0756, 0.9605, 0.979], ["S", 0.1214, 0.3378, 1.575]], "relaxed_in": "r²SCAN+rVV10"}, "bulk_crystal": {"cell": {"a": 4.366, "b": 5.495, "c": 9.51, "alpha": 64.83, "beta": 88.56, "gamma": 90.78}, "sites": [["As", "1a", 0, 0, 0], ["As", "1a", 0.0965, 0.1688, 0.4786], ["As", "1a", 0.6151, 0.3401, 0.215], ["As", "1a", 0.7988, 0.5123, 0.6938], ["O", "1a", 0.2179, 0.308, 0.2747], ["O", "1a", 0.7067, 0.206, 0.4188], ["S", "1a", 0.109, 0.4476, 0.9024], ["S", "1a", 0.168, 0.5624, 0.5065], ["S", "1a", 0.6249, 0.9457, 0.1869], ["S", "1a", 0.6912, 0.063, 0.7906]], "relaxed_in": "r²SCAN+rVV10", "starting_structure": "a calculated one from the Alexandria database"}}, "values": {"exfoliation_energy_meV_per_Å2": 19.4, "exfoliation_energy_meV_per_atom": 81, "layer_band_gap_eV": 2.06, "layer_gap_is_direct": true, "layer_valence_top_at": "Γ", "layer_conduction_bottom_at": "Γ", "layer_band_gap_hse06_eV": 2.72, "layer_ionisation_energy_eV": 5.81, "layer_electron_affinity_eV": 3.75, "layer_magnetic_order": "none", "layer_thickness_between_outermost_nuclei_Å": 3.15, "layer_strain_when_freed_percent": {"least": -1.0, "greatest": 0.7}, "layer_spacing_in_the_crystal_Å": 4.97, "shortest_contact_between_layers_Å": 3.22}, "ground_state": {"method": "r²SCAN+rVV10", "program": "dft", "energy_above_hull_meV_per_atom": 52, "magnetic_order": "none"}, "notes_on_the_results": {"notes": ["Where the edges lie is less sure than the gap, since other valleys may come close.", "In HSE06, by the DFT code, at the same positions and without spin–orbit coupling, the layer's gap is 2.72 eV, direct or nearly so. The crystal's gap in HSE06 is 1.81 eV.", "The shortest contact between the crystal's layers is As–S, which may be partly a chemical bond, unlike those in the van der Waals crystals of our tests.", "The remaining notes are on the crystal's structure and ground state.", "The crystal's relaxation moved far from the starting structure."]}, "run_times": {"this_property": ["r²SCAN+rVV10 single point, 10 runs (10 atoms, 108 k-points): 5 to 11 s each on 16 vCPUs, summing to 74 s.", "r²SCAN+rVV10 single point, 2 runs (10 atoms, 18 k-points, cell with vacuum): 18 to 21 s each on 4 vCPUs (Intel Xeon).", "r²SCAN+rVV10 relaxation in a fixed cell, 5 runs (10 atoms, 18 k-points, cell with vacuum): from 10 s (5 steps) to 27 s (7 steps) on 16 vCPUs, summing to 75 s.", "r²SCAN+rVV10 single point with band energies, 2 runs (10 atoms, 18 k-points, cell with vacuum): 14 s (bands at 17 k-points) and 26 s (bands at 56 k-points) on 16 vCPUs (Intel Xeon).", "HSE06 single point with band energies (10 atoms, 10 k-points, bands at 1 k-point, cell with vacuum): 25 s on 32 vCPUs (Intel Xeon).", "HSE06 single point with band energies (10 atoms, 80 k-points, bands at 6 k-points): 32 s on 16 vCPUs (AMD EPYC).", "Together these used 75 vCPU-minutes."]}}